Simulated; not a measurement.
{"material": "YMo6S8", "space_group": "R-3 (148)", "method": "Plane-wave PAW DFT in our DFT code, on a perfect, fully ordered crystal, which may really be disordered, or stable only at another pressure or temperature. The main method, r²SCAN, relaxed it at 0 K within its space group, and searched its primitive cell for a lower electronic or magnetic state. Its Fermi surface is in r²SCAN, PBEsol, LAK (the meta-GGA of Lebeda, Aschebrock and Kümmel), HSE06 and r²SCAN with spin–orbit coupling, all from that structure and any moments, with no further search. Spin–orbit coupling is left out unless it's named. The interpolated bands were cut into sheets at a row of energies, for a thermal mean at 295 K, and Chambers's formula was summed over the electrons' semiclassical orbits on them, without magnetic breakdown. Except in any section on phonons, the scattering isn't calculated. Every state is assumed to have either the same mean free path λ or the same relaxation time, whose size then cancels from the weak-field Hall coefficient.", "definitions": "The Hall tensor R is that of E = (R B) × J, and is negative for electrons. Its mean is a third of its trace. The Hall density is 1/|eR|, from that mean, and counts the carriers only for a single round pocket. ρλ is the resistivity times an equal path, and its mean is that of the mean conductivity. The Hall mobility is the size of the mean R over the mean resistivity, so in an anisotropic metal it mixes directions. It's left out where the anisotropy is extreme, or puts it above the mobility for every choice of axes. The ballistic conductance is per area of the named plane. x lies along a, y in the plane of a and b, and z at right angles to both.", "tests": "Our tests, as shares of a Hall tensor's largest component (or of 0.5e-10 m³/C, if that is more), for assumed scattering: in the main method, finer meshes and sheets moved about 4,000 metals' tensors at 0 K by a median 0.3%, about one in 100 by over 10%, and the worst by 56%. Our own sum over the triangles stands in for the orbits where the usual sheets failed, where ρλ differs over tenfold between directions, or where the tensors at 0 and 295 K lie very far apart. In PBEsol, VASP with BoltzTraP2 repeated 131 cells of up to 8 atoms within a median 2.5% for equal paths and 5% for equal times, though a tenth were over about 20% off, and the worst 73%. The finer settings moved the mean transverse magnetoresistance at 100 T nm by a median 0.3% of itself and up to 20%, where it's over 0.001%. HSE06's k-mesh is twice as coarse as the others', and neither it nor the phonons' meshes were tested.", "lab_check": "Our Hall coefficients missed their lab check, which was fixed beforehand for equal paths. In 15 nonmagnetic compounds at room temperature, two of them silicides and none an aluminide, the main method's differed from the measured ones by a median 59%, with one sign wrong, and 5 of 14 elements' signs were wrong too. For equal times the compounds' differed by 57%, with no sign wrong. With the phonons' own scattering they differed by 39%, with no sign wrong, in the 14 that gave a value. Most of the measurements are of films or were read off figures, and three doubtful ones were left out. Other studies of three of our worst misses, which we looked for only afterwards, differ from those used by up to tenfold and lie nearer to ours, so these figures may overstate our errors up to twofold.", "series": ["Crystals in R-3 with 6 Mo, 2+6 S and 1 X in the primitive cell: Hall coefficients"], "doubts": ["Some of these results are doubtful; see the notes after them."], "with_the_phonons'_scattering": "Its phonons weren't calculated, so its stability is unchecked too.", "Hall_coefficient_at_295_K_for_assumed_scattering_1e-10_m3_C": {"r²SCAN": {"equal_mean_free_paths": {"field along a": 11.3, "field along c": 31.0, "mean": 17.9}, "equal_relaxation_times": {"field along a": 13.6, "field along c": 55.2, "mean": 27.5}}, "PBEsol": {"equal_mean_free_paths": {"field along a": 10.1, "field along c": 35.4, "mean": 18.5}, "equal_relaxation_times": {"field along a": 12.5, "field along c": 57.3, "mean": 27.4}}, "LAK": {"equal_mean_free_paths": {"field along a": 11.6, "field along c": 27.2, "mean": 16.8}, "equal_relaxation_times": {"field along a": 13.9, "field along c": 51.5, "mean": 26.4}}, "HSE06": {"equal_mean_free_paths": {"field along a": 12.6, "field along c": 25.6, "mean": 16.9}, "equal_relaxation_times": {"field along a": 14.4, "field along c": 53.2, "mean": 27.4}}, "r²SCAN with spin–orbit coupling": {"equal_mean_free_paths": {"field along a": 11.3, "field along c": 28.0, "mean": 16.9}, "equal_relaxation_times": {"field along a": 13.8, "field along c": 44.7, "mean": 24.1}}}, "its_mean_for_equal_paths": {"sign": "All 5 methods with a value have it positive, though they share that assumption.", "range_across_methods_1e-10_m3_C": 1.7, "as_percent_of_their_mean_size": 9.8}, "from_that_mean": {"r²SCAN": {"sign": "as of holes", "Hall_density_1e22_per_cm3": 0.349, "Hall_density_per_atom": 0.0635, "Hall_mobility_for_each_nm_of_path_cm2_V_s": 3.76}, "PBEsol": {"sign": "as of holes", "Hall_density_1e22_per_cm3": 0.337, "Hall_density_per_atom": 0.0614, "Hall_mobility_for_each_nm_of_path_cm2_V_s": 3.91}, "LAK": {"sign": "as of holes", "Hall_density_1e22_per_cm3": 0.371, "Hall_density_per_atom": 0.0676, "Hall_mobility_for_each_nm_of_path_cm2_V_s": 3.49}, "HSE06": {"sign": "as of holes", "Hall_density_1e22_per_cm3": 0.369, "Hall_density_per_atom": 0.0671, "Hall_mobility_for_each_nm_of_path_cm2_V_s": 3.54}, "r²SCAN with spin–orbit coupling": {"sign": "as of holes", "Hall_density_1e22_per_cm3": 0.369, "Hall_density_per_atom": 0.0673, "Hall_mobility_for_each_nm_of_path_cm2_V_s": 3.51}}, "by_band_in_r²SCAN_for_equal_paths": {"about": "The bands near the Fermi level, upwards in energy, but for those with next to no part. Two that a screw axis sticks together on a face of the zone count as one.", "bands": [{"percent_of_the_conductivity": 6.2, "part_of_the_mean_Hall_coefficient_1e-10_m3_C": 17.9}, {"percent_of_the_conductivity": 93.8, "part_of_the_mean_Hall_coefficient_1e-10_m3_C": -0.042}]}, "magnetoresistance": {"about": "The rise of the resistivity in a field, in % and to no finer than 0.001, for equal paths. It depends only on the field times the path. A mean is over fields and currents along x, y and z. These values have no lab check.", "transverse_mean": {"r²SCAN": {"100 T nm": 1.2, "1000 T nm": 30.0}, "PBEsol": {"100 T nm": 1.3, "1000 T nm": 32.0}, "LAK": {"100 T nm": 1.2, "1000 T nm": 29.0}, "HSE06": {"100 T nm": 1.2, "1000 T nm": 28.0}, "r²SCAN with spin–orbit coupling": {"100 T nm": 1.0, "1000 T nm": 28.0}}, "longitudinal_mean": {"r²SCAN": {"100 T nm": 0.46, "1000 T nm": 15.0}, "PBEsol": {"100 T nm": 0.5, "1000 T nm": 16.0}, "LAK": {"100 T nm": 0.46, "1000 T nm": 15.0}, "HSE06": {"100 T nm": 0.45, "1000 T nm": 15.0}, "r²SCAN with spin–orbit coupling": {"100 T nm": 0.41, "1000 T nm": 15.0}}, "in_r²SCAN_at_100_T_nm": {"field along x": {"current along x": 0.68, "current along y": 1.6, "current along z": 0.28}, "field along y": {"current along x": 1.6, "current along y": 0.68, "current along z": 0.28}, "field along z": {"current along x": 1.7, "current along y": 1.7, "current along z": 0.03}}}, "Fermi_surface": {"r²SCAN": {"rho_lambda_1e-16_ohm_m2": {"along a": 103.0, "along c": 23.0, "mean": 47.6}, "mean_speed_1e5_m_s": 2.05, "ballistic_conductance_1e15_S_m2": {"(0001)": 0.249, "(10-10)": 0.0959, "(11-20)": 0.0957, "(10-11)": 0.163}}, "PBEsol": {"rho_lambda_1e-16_ohm_m2": {"along a": 97.9, "along c": 23.3, "mean": 47.3}, "mean_speed_1e5_m_s": 2.09, "ballistic_conductance_1e15_S_m2": {"(0001)": 0.248, "(10-10)": 0.1, "(11-20)": 0.1, "(10-11)": 0.163}}, "LAK": {"rho_lambda_1e-16_ohm_m2": {"along a": 106.0, "along c": 23.0, "mean": 48.1}, "mean_speed_1e5_m_s": 1.94, "ballistic_conductance_1e15_S_m2": {"(0001)": 0.247, "(10-10)": 0.0933, "(11-20)": 0.0931, "(10-11)": 0.162}}, "HSE06": {"rho_lambda_1e-16_ohm_m2": {"along a": 108.0, "along c": 22.6, "mean": 47.8}, "mean_speed_1e5_m_s": 2.26, "ballistic_conductance_1e15_S_m2": {"(0001)": 0.251, "(10-10)": 0.0926, "(11-20)": 0.0927, "(10-11)": 0.164}}, "r²SCAN with spin–orbit coupling": {"rho_lambda_1e-16_ohm_m2": {"along a": 106.0, "along c": 23.0, "mean": 48.2}, "mean_speed_1e5_m_s": 2.01, "ballistic_conductance_1e15_S_m2": {"(0001)": 0.247, "(10-10)": 0.0938, "(11-20)": 0.0936, "(10-11)": 0.162}}}, "at_0_K": {"Hall_coefficient_1e-10_m3_C": {"r²SCAN": {"equal_mean_free_paths": {"field along a": 15.1, "field along c": 32.3, "mean": 20.8}, "equal_relaxation_times": {"field along a": 15.0, "field along c": 59.2, "mean": 29.7}}, "PBEsol": {"equal_mean_free_paths": {"field along a": 14.2, "field along c": 36.4, "mean": 21.6}, "equal_relaxation_times": {"field along a": 13.9, "field along c": 61.6, "mean": 29.8}}, "LAK": {"equal_mean_free_paths": {"field along a": 15.5, "field along c": 28.5, "mean": 19.8}, "equal_relaxation_times": {"field along a": 15.3, "field along c": 55.9, "mean": 28.8}}, "HSE06": {"equal_mean_free_paths": {"field along a": 15.3, "field along c": 27.4, "mean": 19.4}, "equal_relaxation_times": {"field along a": 15.6, "field along c": 57.2, "mean": 29.5}}, "r²SCAN with spin–orbit coupling": {"equal_mean_free_paths": {"field along a": 15.4, "field along c": 28.8, "mean": 19.9}, "equal_relaxation_times": {"field along a": 15.0, "field along c": 48.3, "mean": 26.1}}}, "largest_change_of_a_component_with_finer_meshes_and_sheets_in_r²SCAN": {"equal_mean_free_paths": {"1e-10_m3_C": 0.076, "percent_of_the_largest_component": 0.2}, "equal_relaxation_times": {"1e-10_m3_C": 0.28, "percent_of_the_largest_component": 0.5}}}, "copper_calculated_likewise": {"Hall_coefficient_at_295_K_1e-10_m3_C": {"with_the_phonons'_scattering": {"r²SCAN": -0.399, "PBEsol": -0.389, "RPBE": -0.477}, "equal_mean_free_paths": {"r²SCAN": -0.357, "PBEsol": -0.358, "LAK": -0.35, "HSE06": -0.375}, "equal_relaxation_times": {"r²SCAN": -0.452, "PBEsol": -0.453, "LAK": -0.444, "HSE06": -0.472}}, "transverse_magnetoresistance_at_100_T_nm_percent": {"r²SCAN": 0.027, "PBEsol": 0.027, "LAK": 0.027, "HSE06": 0.028}}, "structure_in_r²SCAN": {"conventional_cell": {"lengths_A": [9.1426, 9.1426, 11.3192], "angles_deg": [90.0, 90.0, 120.0]}, "primitive_vectors_A": [[4.5713, 2.6392, 3.7731], [-4.5713, 2.6392, 3.7731], [0.0, -5.2785, 3.7731]], "fractional_sites": [["Y", 0.0, 0.0, 0.0], ["Mo", 0.4202, 0.5599, 0.2272], ["Mo", 0.2272, 0.4202, 0.5599], ["Mo", 0.5599, 0.2272, 0.4202], ["Mo", 0.5798, 0.4401, 0.7728], ["Mo", 0.7728, 0.5798, 0.4401], ["Mo", 0.4401, 0.7728, 0.5798], ["S", 0.2383, 0.2383, 0.2383], ["S", 0.7617, 0.7617, 0.7617], ["S", 0.7502, 0.3691, 0.127], ["S", 0.127, 0.7502, 0.3691], ["S", 0.3691, 0.127, 0.7502], ["S", 0.2498, 0.6309, 0.873], ["S", 0.873, 0.2498, 0.6309], ["S", 0.6309, 0.873, 0.2498]]}, "notes_on_the_results": {"doubts": ["In HSE06 the program warned of a possible lower state, with a gap or unpaired spins, though true metals can get that warning too. None was searched for.", "In r²SCAN its ρλ differs 4.5-fold between directions, so a polycrystal's Hall coefficient can lie far from this mean."]}, "run_times": ["r²SCAN relaxation of the crystal, with a search for lower electronic states, in our DFT code (15 atoms): 260 s on 32 vCPUs (Intel Xeon).", "r²SCAN Fermi sheets at 295 K, with their orbits in a magnetic field, in our DFT code (15 atoms): 124 s on 16 vCPUs (Intel Xeon).", "r²SCAN Fermi sheets at 0 K, with their orbits in a magnetic field, in our DFT code, 2 runs (15 atoms): 27 to 87 s each on 16 vCPUs (AMD EPYC, Intel Xeon).", "PBEsol Fermi sheets at 295 K, with their orbits in a magnetic field, in our DFT code (15 atoms): 44 s on 16 vCPUs (AMD EPYC).", "PBEsol Fermi sheets at 0 K, with their orbits in a magnetic field, in our DFT code (15 atoms): 59 s on 16 vCPUs (Intel Xeon).", "LAK Fermi sheets at 295 K, with their orbits in a magnetic field, in our DFT code (15 atoms): 64 s on 16 vCPUs (AMD EPYC).", "LAK Fermi sheets at 0 K, with their orbits in a magnetic field, in our DFT code (15 atoms): 31 s on 16 vCPUs (AMD EPYC).", "HSE06 Fermi sheets at 295 K, with their orbits in a magnetic field, in our DFT code (15 atoms): 101 s on 16 vCPUs (AMD EPYC).", "HSE06 Fermi sheets at 0 K, with their orbits in a magnetic field, in our DFT code (15 atoms): 57 s on 16 vCPUs (AMD EPYC).", "r²SCAN with spin–orbit coupling Fermi sheets at 295 K, with their orbits in a magnetic field, in our DFT code (15 atoms): 184 s on 16 vCPUs (AMD EPYC 9755).", "r²SCAN with spin–orbit coupling Fermi sheets at 0 K, with their orbits in a magnetic field, in our DFT code (15 atoms): 155 s on 16 vCPUs (AMD EPYC 9755)."]}